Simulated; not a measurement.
{"formula": "Sc2IrPt3Ge4", "space_group": "P-4m2", "property": "relaxed structure and formation energy", "method": {"name": "r²SCAN", "program": "our DFT code", "known_error": "On alloys and other crystals with few anions or none in our tests, it missed measured formation enthalpies by 0.05 eV per atom and volumes by 1.5% on average. Its competing phases and elements may have used any of our builds. Put on one zero, their energies agreed within 0.13 meV per atom in nine of ten, but about one magnetic run in fifty ended in another state."}, "notes": ["The values with spin–orbit coupling rest on a further run, with no atom moved. All the others leave it out. In our tests on six compounds, our DFT code and VASP differed by 0.01 eV per atom on average in the coupling's effect on the formation energy.", "The hull is built from a list of measured and predicted phases of these elements, in the same method. Most of those were relaxed by a learned potential and then loosely by DFT, which in a few left the potential's cell as it was.", "In our tests the cohesive energies of 22 transition metals missed by 0.4 eV per atom on average, and a compound carries its elements' errors in proportion.", "The states at the Fermi level are averaged over about 0.1 eV.", "A label such as Pt1 counts that element's sites, in the structure's order.", "The formation energy is relative to hcp Sc (ferromagnetic in r²SCAN, unlike the real metal; the moments lower that metal by about 40 meV per Sc atom), fcc Ir, fcc Pt and diamond Ge.", "Our list of phases has no other structure of this formula, so none was compared."], "values": {"formation_energy_eV_per_atom": -0.763, "energy_above_hull_meV_per_atom": 109, "cohesive_energy_eV_per_atom": 5.54, "band_gap_eV": 0.0, "states_at_fermi_level_per_eV_per_atom": 0.51, "unenhanced_sommerfeld_coefficient_mJ_per_K2_per_mol_of_atoms": 1.21, "density_g_per_cm3": 11.13, "volume_Å3_per_atom": 17.27, "magnetic_order": "none", "formation_energy_with_spin_orbit_eV_per_atom": -0.748, "band_gap_with_spin_orbit_eV": 0.0, "states_at_fermi_level_with_spin_orbit_per_eV_per_atom": 0.5, "dimensions_of_bonding": 3, "is_polar": false, "nearest_neighbours_Å": {"Pt–Ge": 2.38, "Ir–Ge": 2.49, "Sc–Ge": 2.98}, "neighbours": {"Sc": "8 Ge (4 at 2.98 and 4 at 3.58 Å), 6 Pt (4 at 3.14 and 2 at 3.19 Å) and 2 Ir at 3.19 Å", "Pt1": "4 Ge at 2.49 Å, 4 Ir at 2.81 Å and 4 Sc at 3.19 Å [distorted cuboctahedron]", "Pt2": "5 Ge (1 at 2.38 and 4 at 2.54 Å) and 4 Sc at 3.14 Å", "Ir": "4 Ge at 2.49 Å, 4 Pt at 2.81 Å and 4 Sc at 3.19 Å [distorted cuboctahedron]", "Ge1 and Ge2": "4 Pt at 2.54 Å, 4 Ge at 2.81 Å and 4 Sc at 3.58 Å", "Ge3": "3 Pt (1 at 2.38 and 2 at 2.49 Å), 2 Ir at 2.49 Å and 4 Sc at 2.98 Å"}, "shortest_distances_of_other_pairs_Å": {"Sc–Sc": 3.98, "Pt–Pt": 3.98, "Ir–Ir": 3.98}, "lowest_mixture_of_other_formulas": [{"formula": "ScPtGe", "space_group": "Pnma", "share_of_atoms": 0.6, "formation_energy_eV_per_atom": -1.149, "structure_is_from": "the Materials Project"}, {"formula": "IrPtGe2", "space_group": "Pmc2_1", "share_of_atoms": 0.4, "formation_energy_eV_per_atom": -0.457, "structure_is_from": "OQMD"}], "energy_above_that_mixture_meV_per_atom": 109}, "structure": {"cell": {"a": 3.977, "c": 10.92}, "sites": [["Sc", "2g", 0, 0.5, 0.2279], ["Pt", "1a", 0, 0, 0], ["Pt", "2g", 0, 0.5, 0.6446], ["Ir", "1b", 0.5, 0.5, 0], ["Ge", "1c", 0.5, 0.5, 0.5], ["Ge", "1d", 0, 0, 0.5], ["Ge", "2g", 0, 0.5, 0.8625]], "relaxed_in": "r²SCAN", "before_relaxation": {"source": "a guess, made by putting other elements into a known structure and scaling its cell", "space_group": "P-4m2", "cell": {"a": 4.087, "c": 10.247}, "sites": [["Sc", "2g", 0, 0.5, 0.2595], ["Pt", "1a", 0, 0, 0], ["Pt", "2g", 0, 0.5, 0.6272], ["Ir", "1b", 0.5, 0.5, 0], ["Ge", "1c", 0.5, 0.5, 0.5], ["Ge", "1d", 0, 0, 0.5], ["Ge", "2g", 0, 0.5, 0.8569]]}}, "notes_on_the_results": {"notes": ["DFT reaches this structure both by itself and after a learned potential has taken the relaxation's first steps. No distortion of lower symmetry was looked for, except any that an order of spins or orbitals brings, so the crystal may be unstable against one.", "No lower state came from starting with parallel or opposed spins."]}, "run_times": {"relaxation_and_ground_state": ["The learned potential PET-MAD, first guess at the structure, which DFT may not use (10 atoms): 14 s on 4 vCPUs (AMD EPYC).", "Our DFT code, r²SCAN single point, 12 runs: from 13 s (10 atoms, 196 k-points, light settings) to 65 s (20 atoms, 98 k-points, spin-polarised, light settings) on 4 vCPUs (AMD EPYC), summing to 5.5 min.", "Our DFT code, r²SCAN single point, 2 runs (20 atoms, spin-polarised, light settings): 23 s (100 k-points) and 39 s (128 k-points) on 16 vCPUs (AMD EPYC).", "Our DFT code, r²SCAN relaxation (10 atoms, 256 k-points, 7 steps): 10 s on 16 vCPUs (AMD EPYC).", "Our DFT code, r²SCAN relaxation, 2 runs (10 atoms, 100 k-points): 15 s (2 steps) and 21 s (5 steps) on 4 vCPUs (AMD EPYC).", "Our DFT code, r²SCAN single point with band energies (10 atoms, 256 k-points, bands at 126 k-points): 13 s on 16 vCPUs (AMD EPYC).", "Our DFT code, r²SCAN single point with density of states (10 atoms, 150 k-points, 1,200-point k-mesh for the density of states): 37 s on 4 vCPUs (AMD EPYC).", "Our DFT code, r²SCAN+SOC single point with density of states (10 atoms, 150 k-points, 1,200-point k-mesh for the density of states): 41 s on 16 vCPUs (AMD EPYC).", "Together these used 61 vCPU-minutes."]}}